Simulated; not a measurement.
{"formula": "Fe2Co5SiB2", "space_group": "P4/mbm", "property": "orbital make-up of the electronic states", "method": {"name": "r²SCAN, with Löwdin's projections of the states", "program": "our DFT code", "known_error": "In our tests on 61 crystals, our DFT code and VASP agreed within 0.05 eV on a centre and 1 point on a share nine times in ten, but another choice of orbitals often changes a share by 10 to 60% of itself, and typically moves a centre by 0.1 eV, or by 0.3 for an early metal's d and 0.7 for a metal's p."}, "notes": ["Our DFT code projects the states on free atoms' orbitals, made orthogonal by Löwdin's method, and our own script averages over energy, so counts and shares are approximate.", "A shell's centre is the mean energy of the middle 80% of its filled states, over all its element's atoms, and its marks are the means around their 10% and 90% points. Its count includes its share of the bonds, so a formally empty shell has one too.", "Energies are from the Fermi level, and states are counted down to −12 eV, or −17 for Si 3p and B 2p. A shell may have gaps between its marks, so its centre is a mean and needn't be a level. Weight in a distant band can pull a mark far out, and the centre too.", "Densities of states are of both spins, and are converged to about 5%, except beside narrow peaks and in dips. Those at the Fermi level are averaged over about 0.1 eV, so beside a steep edge they take in its tail.", "The rest of the states lies in shells that aren't named, such as most elements' outer s, or in no orbital, as between the atoms. Most metals' empty p shells aren't projected on, so their neighbours' counts and shares take in part of that weight.", "The remaining notes are on the crystal's structure and ground state.", "r²SCAN puts the magnetic metals Cr, Fe and Co too low in energy beside many of their compounds, so one that has been made can seem unstable, most of all where that element is among its competing phases.", "r²SCAN can give a metal moments that are too large, or that the real one lacks, and can choose the wrong order."], "values": {"filled_shells": {"Fe 3d": {"electrons_per_atom": 6.5, "centre_eV": -3.73, "lower_mark_eV": -5.6, "upper_mark_eV": -1.5}, "Co 3d": {"electrons_per_atom": 7.9, "centre_eV": -2.56, "lower_mark_eV": -5.2, "upper_mark_eV": -1.0}, "Si 3p": {"electrons_per_atom": 3.1, "centre_eV": -4.94, "lower_mark_eV": -8.5, "upper_mark_eV": -1.8}, "B 2p": {"electrons_per_atom": 2.8, "centre_eV": -5.01, "lower_mark_eV": -7.7, "upper_mark_eV": -2.1}}, "states_at_the_fermi_level_per_eV_per_atom": 0.27, "mean_states_per_eV_per_atom_in_ranges_from_the_fermi_level": {"−1.5 to 0 eV": 0.81, "−0.3 to 0 eV": 0.28, "0 to 0.3 eV": 0.24, "0 to 1.5 eV": 0.76}, "shares_at_the_fermi_level_percent": {"Co 3d": 54, "Fe 3d": 16, "B 2p": 12, "Si 3p": 5, "the rest": 12}, "states_at_the_fermi_level_per_eV_per_atom_of_its_element": {"Fe 3d": 0.21, "Co 3d": 0.29, "Si 3p": 0.14, "B 2p": 0.17}}, "structure": {"cell": {"a": 8.432, "c": 2.757}, "sites": [["Fe", "4g", 0.1758, 0.6758, 0], ["Co", "2c", 0, 0.5, 0.5], ["Co", "8j", 0.0695, 0.2124, 0.5], ["Si", "2a", 0, 0, 0], ["B", "4g", 0.3755, 0.8755, 0]], "relaxed_in": "r²SCAN", "starting_structure": "a calculated one from the Alexandria database"}, "ground_state": {"method": "r²SCAN", "program": "our DFT code", "energy_above_hull_meV_per_atom": 45, "magnetic_order": "ferromagnetic"}, "notes_on_the_results": {"notes": ["Within 1.5 eV of the Fermi level the density of states, per eV and atom and averaged over about 0.1 eV, is highest (2.08) at the lower end of that range. Within 1.5 eV of the Fermi level it is lowest (0.22) at +0.20 eV."]}, "run_times": {"this_property": ["Our DFT code, r²SCAN single point with density of states (20 atoms, 325 k-points, 1,536-point k-mesh for the density of states, spin-polarised): 2.6 min on 16 vCPUs (Intel Xeon)."]}}